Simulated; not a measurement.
{"formula": "YNi3Al9", "space_group": "R32", "property": "vacancy", "of": {"defect": "Al vacancy", "site": ["Al", "6c", 0, 0, 0.3869], "charge": 0}, "method": {"name": "r²SCAN supercell, relaxed in a fixed cell", "program": "dft", "known_error": "In 25 pure metals the vacancy's energy was 0.3 eV from the measured one on average and up to 1.1 eV off; no alloy or metallic compound was checked, and of magnetic compounds only two oxides, whose O vacancies were 0.3 and 0.9 eV too high."}, "notes": ["It is in a supercell of 78 atoms that repeats every 10.0 Å.", "In the compound the chemical potential of Al is at most its element's, and wherever it is lower, the vacancy costs less by as much.", "An element's sites are numbered in the order in which the structure lists them."], "structure": {"cell": {"a": 7.246, "c": 27.264}, "sites": [["Y", "6c", 0, 0, 0.1669], ["Ni", "18f", 0, 0.3397, 0.582], ["Al", "6c", 0, 0, 0.0519], ["Al", "6c", 0, 0, 0.2818], ["Al", "6c", 0, 0, 0.3869], ["Al", "9d", 0.3341, 0, 0], ["Al", "9e", 0.208, 0, 0.5], ["Al", "18f", 0, 0.6708, 0.432]], "relaxed_in": "r²SCAN", "starting_structure": "a calculated one from the Open Quantum Materials Database"}, "values": {"formation_energy_with_its_atom_put_in_its_element_eV": 2.21, "the_same_with_no_atom_moved_eV": 2.91, "element_as": "fcc Al (space group Fm-3m)", "change_of_net_moment_muB": 0.0}, "ground_state": {"method": "r²SCAN", "program": "dft", "energy_above_hull_meV_per_atom": 0, "magnetic_order": "none"}, "notes_on_the_results": {"notes": ["Of the sites that DFT relaxed, the cheapest is Al3.", "Relaxing moves the nearest atoms: 3 Ni by 0.14 Å outwards; 7 Al by between 0.29 Å inwards and 0.10 Å outwards.", "A learned potential (PET-OMat) gave DFT its first guesses, and found no other low minimum by pushing the atoms around this vacancy. From the undistorted crystal, DFT reached the same energy. Also relaxed: Al4, 0.28 eV higher (its largest move is Al's 0.10 Å); Al5, 0.37 eV higher (its largest move is Y's 0.14 Å); Al6, 0.37 eV higher (its largest move is Al's 0.41 Å); Al1, 0.48 eV higher; Al2, 0.50 eV higher. That comparison is only on the relaxation's coarser k-points."]}, "run_times": {"this_property": ["The learned potential PET-OMat, relaxations of a supercell with a vacancy (77 atoms, 6 defect positions): 66 s on 16 vCPUs (Intel Xeon).", "r²SCAN relaxation in a fixed cell, 10 runs (16 k-points): from 41 s (77 atoms, 4 steps) to 2.2 min (77 atoms, spin-polarised, 5 steps) on 16 vCPUs (AMD EPYC), summing to 10 min.", "r²SCAN single point, 24 runs: from 31 s (77 atoms, 16 k-points) to 3.5 min (77 atoms, 120 k-points) on 16 vCPUs, summing to 33 min.", "r²SCAN single point (26 atoms, 48 k-points): 33 s on 4 vCPUs (AMD EPYC).", "Together these used 12 vCPU-hours.", "Its runs, timed or not, include those on the perfect crystal, but not any shared ones behind its element's energy."]}}